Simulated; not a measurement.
{"formula": "Mg3Ni2Ga9", "space_group": "Immm", "property": "relaxed structure and formation energy", "method": {"name": "r²SCAN", "program": "dft", "known_error": "On alloys and other crystals with few anions or none in our tests, it missed measured formation enthalpies by 0.05 eV per atom and volumes by 1.5% on average. Its competing phases and elements may have used any of our builds. Put on one zero, their energies agreed within 0.13 meV per atom in nine of ten, but about one magnetic run in fifty ended in another state."}, "notes": ["A learned potential took the relaxation's first steps, and DFT finished it. No distortion of lower symmetry was looked for, except any that an order of spins or orbitals brings, so the crystal may be unstable against one.", "The hull is built from a list of measured and predicted phases of these elements, in the same method. Most of those were relaxed by a learned potential and then loosely by DFT, which in a few left the potential's cell as it was.", "In our tests the cohesive energies of 22 transition metals missed by 0.4 eV per atom on average, and a compound carries its elements' errors in proportion.", "The states at the Fermi level are averaged over about 0.1 eV.", "A label such as Mg1 counts that element's sites, in the structure's order.", "The formation energy is relative to hcp Mg, ferromagnetic fcc Ni and α-Ga.", "Our list of phases has no other structure of this formula, so none was compared."], "values": {"formation_energy_eV_per_atom": -0.194, "energy_above_hull_meV_per_atom": 54, "cohesive_energy_eV_per_atom": 3.05, "band_gap_eV": 0.0, "states_at_fermi_level_per_eV_per_atom": 0.23, "unenhanced_sommerfeld_coefficient_mJ_per_K2_per_mol_of_atoms": 0.54, "density_g_per_cm3": 6.03, "volume_Å3_per_atom": 16.09, "magnetic_order": "none", "dimensions_of_bonding": 3, "is_polar": false, "nearest_neighbours_Å": {"Ga–Ga": 2.53, "Ni–Ga": 2.56, "Mg–Ni": 2.79, "Mg–Ga": 2.92}, "neighbours": {"Mg1": "12 Ga (8 at 2.92 and 4 at 3.21 Å) and 2 Mg at 3.54 Å", "Mg2": "2 Ni at 2.79 Å, 12 Ga (10 at 2.94 to 3.02 and 2 at 3.43 Å) and 1 Mg at 3.54 Å", "Ni": "8 Ga (2 at 2.56, 4 at 2.57 and 2 at 2.59 Å) and 2 Mg at 2.79 Å", "Ga1": "4 Ga at 2.57 Å, 4 Ni at 2.59 Å and 4 Mg at 3.02 Å", "Ga2": "4 Ga (2 at 2.53, 1 at 2.57 and 1 at 2.66 Å), 2 Ni at 2.57 Å and 4 Mg (2 at 2.94, 1 at 3.21 and 1 at 3.43 Å) [1 more Ga at 3.12 Å]", "Ga3": "4 Ga (2 at 2.53, 1 at 2.55 and 1 at 2.66 Å), 1 Ni at 2.56 Å and 4 Mg (2 at 2.92 and 2 at 3.01 Å)"}, "shortest_distances_of_other_pairs_Å": {"Ni–Ni": 3.28}, "lowest_mixture_of_other_formulas": [{"formula": "MgGa2", "space_group": "P6_3/mmc", "share_of_atoms": 0.643, "formation_energy_eV_per_atom": -0.149, "structure_is_from": "the Materials Project"}, {"formula": "Ni2Ga3", "space_group": "P-3m1", "share_of_atoms": 0.357, "formation_energy_eV_per_atom": -0.426, "structure_is_from": "the Materials Project"}], "energy_above_that_mixture_meV_per_atom": 54}, "structure": {"cell": {"a": 4.011, "b": 9.683, "c": 11.597}, "sites": [["Mg", "2a", 0, 0, 0], ["Mg", "4i", 0, 0, 0.305], ["Ni", "4h", 0, 0.1696, 0.5], ["Ga", "2d", 0.5, 0, 0.5], ["Ga", "8l", 0, 0.2894, 0.1347], ["Ga", "8l", 0, 0.3685, 0.3541]], "relaxed_in": "r²SCAN", "before_relaxation": {"source": "a calculated one from the Alexandria database", "space_group": "Immm", "cell": {"a": 4.067, "b": 9.885, "c": 11.692}, "sites": [["Mg", "2a", 0, 0, 0], ["Mg", "4i", 0, 0, 0.3052], ["Ni", "4h", 0, 0.169, 0.5], ["Ga", "2d", 0.5, 0, 0.5], ["Ga", "8l", 0, 0.291, 0.1349], ["Ga", "8l", 0, 0.3686, 0.3562]]}}, "notes_on_the_results": {"notes": ["No lower state came from starting with parallel or opposed spins."]}, "run_times": {"relaxation_and_ground_state": ["The learned potential PET-OMat, first guess at the structure, which DFT may not use (14 atoms): 14 s on 4 vCPUs (AMD EPYC).", "r²SCAN single point, 8 runs (14 atoms): from 17 s (160 k-points, light settings) to 49 s (135 k-points, spin-polarised, light settings) on 4 vCPUs (Intel Xeon), summing to 3.5 min.", "r²SCAN single point, 5 runs: from 6 s (14 atoms, 375 k-points) to 37 s (28 atoms, 96 k-points, spin-polarised, light settings) on 16 vCPUs, summing to 98 s.", "r²SCAN relaxation, 2 runs (14 atoms): 10 s (160 k-points, 6 steps) and 25 s (375 k-points, 4 steps) on 16 vCPUs.", "r²SCAN single point with band energies (14 atoms, 192 k-points, bands at 204 k-points): 13 s on 16 vCPUs (AMD EPYC).", "Together these used 54 vCPU-minutes."]}}